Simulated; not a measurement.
{"title": "On Fe(110) with an adatom, one Fe atom takes 2 CH₃COO", "sort": "ligands on a metal's adatom", "process": "A model of a step in thermal atomic layer etching. Materials and reagents are varied systematically, so this pair needn't be a known or workable etch.", "surface": "Fe(110) with an adatom. The reacting atom is the added Fe. It starts with 4 Fe as neighbours.", "notation": "Each energy is that of its equation's right side less the left, so it's negative where energy is released. What isn't in square brackets is a gas.", "series": [{"series": "On metals with an adatom, a metal atom takes 2 CH₃COO", "what_changes": "the surface", "here": "Fe(110) with an adatom"}, {"series": "On Fe(110) with an adatom, one Fe atom takes 2 of an anionic ligand", "what_changes": "the ligand", "here": "CH₃COO"}, {"series": "On Fe(110) with an adatom, one Fe atom takes one CH₃COO after another", "what_changes": "their number", "here": 2}], "method": {"slab": "The slab was cut from the crystal at r²SCAN+rVV10's lattice, with 3 atomic layers, of which the lowest is held at the bulk's places. One further atom sits where the crystal would go on. For this record DFT relaxed all but the 25 held atoms of the slab's 76 (Fe₇₆), in a periodic cell of 14.27 by 12.36 Å at 55° (1.44 nm²) that is 25 Å high.", "dft": "Plane-wave PAW DFT in our DFT code, with a cutoff of 570 eV (around which the plane waves fade out), a 3×3 mesh of k-points centred on Γ, Gaussian smearing of 0.1 eV and a dipole correction. Each gas is one molecule in a box, at the same cutoff. Structures were converged on r²SCAN+rVV10's own forces, to 0.03 eV/Å unless a doubt says otherwise, by our optimiser, in which a learned potential only chooses the next point. Each energy is then a single point with a search for lower electronic states, magnetic ones included. That search keeps the metal's magnetic order.", "search": "Each changed surface was searched with the potential PET-MAD-S 1.6, learned from r²SCAN without spin, with D3(BJ) added, in 192 relaxations from random starts, short hot dynamics and ligands placed anew. The lowest forms were then annealed and ranked again by a second learned potential, for further starts. Only forms in which every ligand is whole and bonded to the reacting atom, and no other metal atom has moved by over 1.6 Å, were counted. Each ligand also had to be no more than 0.3 Å further from the adatom than from the terrace. Molecules' shapes and spins were searched with the learned potential OrbMol-v2. DFT relaxed the lowest one or few of each, and its own lowest is given. A lower form may exist.", "crystal": "The bulk crystal is Fe in the space group Im-3m, relaxed in r²SCAN+rVV10, with a 23×23×23 mesh of k-points."}, "known_errors": ["This sort of step hasn't been checked against measurements on surfaces.", "A search with twice the effort and another seed led DFT to a form of one of the changed surfaces over 0.1 eV lower in 11 of 46 repeated cases (by up to 1.33 eV). Those repeats were made without any deeper search. On halides, slabs with 1.5 to 2.1 times the atoms changed 12 cases' energies by 0.076 eV on average (2.1% of their mean size), and by at most 0.22. VASP, on the same structures and where it found the same total moments, changed 26 cases' energies by 0.035 eV on average (1.3% of their mean size), and by at most 0.18. A finer k-mesh changed 24 cases' energies by 0.007 eV on average (0.2% of their mean size), and by at most 0.08.", "Molecules and crystals passed our check of the changes between like cases, against measured or tabulated enthalpies, which include the vibrations that these energies lack. r²SCAN+rVV10's mean errors, with their shares of the enthalpies' mean size, were 0.17 eV (5%) for 19 sublimations of halides, 0.10 eV (9%) for 13 gaseous dimers and adducts, 0.31 eV (33%) for 9 gas reactions that each exchange two to four F for Cl (half of it from InF₃ alone) and 0.33 eV (35%) for 4 reactions that form gaseous acetylacetonates. In the first two groups its values mostly lie above the enthalpies. On r²SCAN+rVV10's structures the four shares were 4, 8, 50 and 52% in HSE06-D3(BJ); 11, 10, 39 and 46% in rev-vdW-DF2; 43, 42, 41 and 53% in RPBE; 4, 5, 35 and 24% in ωB97M-V.", "Energies are electronic ones, extrapolated to no smearing, with no zero-point, thermal or entropy terms and no spin–orbit coupling. They hold for this slab and coverage, and the slab's size wasn't varied for this case.", "These are differences between minima. No barrier was calculated, nor any decomposition of the ligands, and each gas is the one written molecule, though some would condense or form larger ones."], "doubts": ["Some of these results are doubtful; see the notes after them."], "values": [{"quantity": "energy to take up the last ligand from its acid", "definition": "[the surface with 1 CH₃COO on its Fe atom] + CH₃COOH → [the surface with 2 CH₃COO on its Fe atom] + 0.5 H₂", "eV": {"r²SCAN+rVV10": -2.11, "rev-vdW-DF2": -1.66, "RPBE": -0.79}}, {"quantity": "energy for the atom to leave with its ligands", "definition": "[the surface with 2 CH₃COO on its Fe atom] → [the surface without its Fe atom] + Fe(CH₃COO)₂", "eV": {"r²SCAN+rVV10": 4.56, "rev-vdW-DF2": 4.03, "RPBE": 2.21}, "agreement": "The 2 methods with dispersion agree on the sign, and span 0.53 eV, or 12% of r²SCAN+rVV10's value. RPBE, without dispersion, has the same sign as r²SCAN+rVV10."}, {"quantity": "energy of the whole removal from this site", "definition": "[the starting surface] + 2 CH₃COOH → [the surface without its Fe atom] + Fe(CH₃COO)₂ + H₂", "eV": {"r²SCAN+rVV10": 0.32, "rev-vdW-DF2": 0.67, "RPBE": 0.5}, "agreement": "The 2 methods with dispersion agree on the sign, and span 0.35 eV, or 109% of r²SCAN+rVV10's value. RPBE, without dispersion, has the same sign as r²SCAN+rVV10."}, {"quantity": "energy of the whole removal from the bulk crystal", "definition": "[one Fe atom's share of the bulk crystal] + 2 CH₃COOH → Fe(CH₃COO)₂ + H₂", "eV": {"r²SCAN+rVV10": 0.9, "rev-vdW-DF2": 1.51, "RPBE": 1.18}, "agreement": "The 2 methods with dispersion agree on the sign, and span 0.61 eV, or 68% of r²SCAN+rVV10's value. RPBE, without dispersion, has the same sign as r²SCAN+rVV10."}], "notes": ["In the search for the surface with 1 CH₃COO on its Fe atom, the learned potential met a form 0.36 eV below its own lowest, in which a ligand broke up or bonded to another atom than a metal's, and which DFT didn't calculate. That form was passed over, so the state may be metastable.", "In the search for the surface with 2 CH₃COO on its Fe atom, the learned potential met a form 0.61 eV below its own lowest, in which a ligand broke up or bonded to another atom than a metal's, and which DFT didn't calculate. That form was passed over, so the state may be metastable."], "states": {"about": "All of these are r²SCAN+rVV10's, unless a key names another method. An atom's number is its place in the cell, and a bonded neighbour is any atom within about 1.3 times the sum of the covalent radii. Atoms' moments are Hirshfeld's. Where a molecule has no bound empty level, its LUMO is a state of its box. A d band's centre is taken from 10 eV below the Fermi level to 5 eV above. The dipole is the whole cell's, and is positive where its positive end is on top. Numbers differ from state to state. Positions are those of the reacting atom, its ligands and their bonded neighbours, or of the atoms around a vacancy, with the vacuum along +z.", "each": [{"state": "the starting surface", "formula": "Fe₇₆", "bonded_neighbours_Å": {"Fe76": "Fe63 2.33, Fe64 2.33, Fe59 2.61, Fe68 2.61"}, "bonds_that_tie_it_to_the_surface_Å": {"Fe76": [2.33, 2.33, 2.61, 2.61]}, "bader_charges_e": {"Fe76": 0.1}, "moments_muB": {"cell": 213.09, "Fe76": 3.38}, "work_function_eV": 4.7, "d_band_centres_from_the_fermi_level_eV": {"Fe76": -1.51}, "cell's_moment_by_method_muB": {"r²SCAN+rVV10": 213.1, "rev-vdW-DF2": 197.6, "RPBE": 199.4}, "dipole_e_Å": 0.22, "positions_Å": "Fe59 9.99 2.06 10.01; Fe63 8.53 4.04 9.91; Fe64 11.45 4.04 9.91; Fe68 9.99 6.02 10.01; Fe76 9.99 4.03 11.72"}, {"state": "the surface with 1 CH₃COO on its Fe atom", "formula": "Fe₇₆C₂H₃O₂", "other_starts_relaxed_by_dft_lie_higher_by_eV": [0.0, 0.26, 0.26], "bonded_neighbours_Å": {"Fe76": "O77 1.97, Fe63 2.36, Fe64 2.38, Fe68 2.63, Fe59 2.67"}, "bonds_that_tie_it_to_the_surface_Å": {"Fe76": [2.36, 2.38, 2.63, 2.67]}, "ligands'_bonds_to_metal_atoms_Å": ["CH₃COO: O77–Fe76 1.97, O80–Fe54 2.09, O80–Fe59 2.07"], "rise_from_its_starting_place_Å": 0.06, "bader_charges_e": {"Fe76": 0.43, "O77": -1.26, "O80": -1.3, "sum over the ligands": -0.74}, "moments_muB": {"cell": 213.05, "Fe76": 3.25, "O77": 0.06, "O80": 0.1}, "work_function_eV": 4.33, "d_band_centres_from_the_fermi_level_eV": {"Fe76": -1.48}, "dipole_e_Å": 0.52}, {"state": "the surface with 2 CH₃COO on its Fe atom", "formula": "Fe₇₆C₄H₆O₄", "other_starts_relaxed_by_dft_lie_higher_by_eV": [0.0, 0.11, 0.48, 0.49], "bonded_neighbours_Å": {"Fe76": "O80 2.01, O84 2.01, Fe63 2.41, Fe64 2.42, Fe68 2.69, Fe59 2.69"}, "bonds_that_tie_it_to_the_surface_Å": {"Fe76": [2.41, 2.42, 2.69, 2.69]}, "ligands'_bonds_to_metal_atoms_Å": ["CH₃COO: O77–Fe54 2.21, O77–Fe55 2.20, O77–Fe59 2.08, O80–Fe76 2.01", "CH₃COO: O84–Fe76 2.01, O87–Fe68 2.08, O87–Fe72 2.20, O87–Fe73 2.22"], "rise_from_its_starting_place_Å": 0.13, "bader_charges_e": {"Fe76": 0.71, "O77": -1.31, "O80": -1.26, "O84": -1.26, "O87": -1.31, "sum over the ligands": -1.51}, "moments_muB": {"cell": 213.03, "Fe76": 3.23, "O77": 0.1, "O80": 0.06, "O84": 0.06, "O87": 0.1}, "work_function_eV": 3.96, "d_band_centres_from_the_fermi_level_eV": {"Fe76": -1.45}, "cell's_moment_by_method_muB": {"r²SCAN+rVV10": 213.0, "rev-vdW-DF2": 197.6, "RPBE": 199.4}, "dipole_e_Å": 0.81, "positions_Å": "Fe54 8.51 0.01 10.08; Fe55 11.48 0.01 10.08; Fe59 9.99 2.09 9.99; Fe63 8.54 4.04 9.92; Fe64 11.44 4.04 9.92; Fe68 9.99 5.99 9.99; Fe72 8.51 8.06 10.08; Fe73 11.48 8.06 10.08; Fe76 9.99 4.04 11.85; O77 10.00 0.72 11.55; C78 10.00 1.18 12.78; C79 10.04 0.17 13.87; O80 9.99 2.40 13.02; H81 9.97 0.64 14.84; H82 10.96 -0.40 13.78; H83 9.22 -0.54 13.72; O84 9.98 5.67 13.02; C85 9.98 6.89 12.77; C86 9.96 7.91 13.87; O87 9.98 7.36 11.55; H88 9.08 8.54 13.74; H89 10.84 8.55 13.76; H90 9.96 7.43 14.84"}, {"state": "CH₃COOH", "formula": "C₂H₄O₂", "bonded_neighbours_Å": {"H1": "O2 0.97"}, "bader_charges_e": {"H1": 0.59, "O5": -1.23}}, {"state": "H₂", "formula": "H₂", "bonded_neighbours_Å": {"H1": "H2 0.74"}, "bader_charges_e": {"H1": 0.0, "H2": 0.0}}, {"state": "the surface without its Fe atom", "formula": "Fe₇₅", "other_starts_relaxed_by_dft_lie_higher_by_eV": [0.0, 0.0, 0.0], "moments_muB": {"cell": 209.74}, "work_function_eV": 4.97, "dipole_e_Å": 0.0}, {"state": "Fe(CH₃COO)₂", "formula": "FeC₄H₆O₄", "other_starts_relaxed_by_dft_lie_higher_by_eV": [0.14], "bonded_neighbours_Å": {"Fe1": "O5 2.03, O9 2.03, O12 2.03, O2 2.04, C10 2.36, C3 2.36"}, "bader_charges_e": {"Fe1": 1.39, "O2": -1.24, "O5": -1.24, "O9": -1.24, "O12": -1.24}, "moments_muB": {"molecule": 4.0, "Fe1": 3.64}, "homo_lumo_gap_eV": {"r²SCAN+rVV10": 1.78}, "positions_Å": "Fe1 9.98 9.54 8.29; O2 10.56 11.47 8.57; C3 11.75 11.10 8.36; C4 12.88 12.08 8.37; O5 11.97 9.87 8.12; H6 13.08 12.37 7.34; H7 12.61 12.97 8.93; H8 13.78 11.62 8.76; O9 7.97 9.23 8.43; C10 8.19 7.99 8.21; C11 7.06 7.03 8.12; O12 9.39 7.61 8.03; H13 7.39 6.03 8.43; H14 6.75 6.97 7.07; H15 6.22 7.37 8.71"}]}, "notes_on_the_results": {"doubts": ["The program warned of the electronic state or energy of Fe(CH₃COO)₂ (changed spin)."]}, "run_times": ["r²SCAN+rVV10 relaxation in our DFT code, with the learned potential PET-OMat choosing the steps, 5 runs (75 to 76 atoms): 467 to 2,136 s each on 32 vCPUs (AMD EPYC, Intel Xeon).", "r²SCAN+rVV10 single point in our DFT code, with a search for lower electronic states, 14 runs (75 to 90 atoms): 394 to 1,769 s each on 32 vCPUs (AMD EPYC, AMD EPYC 9755, Intel Xeon, Intel Xeon 6975P-C).", "rev-vdW-DF2 single point in our DFT code, with a search for lower electronic states, 4 runs (75 to 90 atoms): 193 to 463 s each on 32 vCPUs (AMD EPYC, AMD EPYC 9755, Intel Xeon).", "RPBE single point in our DFT code, with a search for lower electronic states, 4 runs (75 to 90 atoms): 197 to 343 s each on 32 vCPUs (AMD EPYC, AMD EPYC 9755, Intel Xeon).", "search for low forms with the learned potential PET-MAD and D3(BJ), 3 runs (75 to 90 atoms): 1,910 to 2,227 s each on 16 vCPUs (AMD EPYC).", "r²SCAN+rVV10 relaxation in our DFT code, with the learned potential PET-MAD choosing the steps, 9 runs (83 to 90 atoms): 1,037 to 9,141 s each on 32 vCPUs (AMD EPYC, AMD EPYC 9755, Intel Xeon, Intel Xeon Platinum 8488C).", "anneals by molecular dynamics, and relaxations with a learned potential, and not DFT, 3 runs (75 to 90 atoms): 36 to 164 s each on one shared H100.", "search for a molecule's low forms with the learned potential OrbMol-v2, 3 runs (2 to 15 atoms): 14 to 111 s each on 8 vCPUs (AMD EPYC, Intel Xeon).", "r²SCAN+rVV10 relaxation of a molecule in our DFT code, with the learned potential OrbMol-v2 choosing the steps, 4 runs (2 to 15 atoms): 10 to 530 s each on 16 vCPUs (AMD EPYC, Intel Xeon).", "r²SCAN+rVV10 single point of a molecule in our DFT code, with a search for lower electronic states, 2 runs (2 to 8 atoms): 37 to 40 s each on 8 vCPUs (AMD EPYC).", "rev-vdW-DF2 single point of a molecule in our DFT code, with a search for lower electronic states, 2 runs (2 to 8 atoms): 16 to 25 s each on 8 vCPUs (AMD EPYC).", "RPBE single point of a molecule in our DFT code, with a search for lower electronic states, 2 runs (2 to 8 atoms): 8 to 12 s each on 8 vCPUs (AMD EPYC).", "r²SCAN+rVV10 single point of a molecule in our DFT code, with a search for lower electronic states, 2 runs (15 atoms): 155 to 399 s each on 16 vCPUs (AMD EPYC, Intel Xeon).", "rev-vdW-DF2 single point of a molecule in our DFT code, with a search for lower electronic states (15 atoms): 81 s on 16 vCPUs (AMD EPYC).", "RPBE single point of a molecule in our DFT code, with a search for lower electronic states (15 atoms): 54 s on 16 vCPUs (AMD EPYC).", "r²SCAN+rVV10 single point of the bulk crystal in our DFT code, with a search for lower electronic states (1 atoms): 4 s on 16 vCPUs (AMD EPYC).", "rev-vdW-DF2 single point of the bulk crystal in our DFT code, with a search for lower electronic states (1 atoms): 6 s on 16 vCPUs (AMD EPYC).", "RPBE single point of the bulk crystal in our DFT code, with a search for lower electronic states (1 atoms): 4 s on 16 vCPUs (AMD EPYC)."]}